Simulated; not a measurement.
{"formula": "CsKGeTeS2", "space_group": "C2/m", "property": "band gap", "method": {"name": "HSE06, without phonons or spin–orbit coupling, but for the values that name the coupling", "program": "dft", "known_error": "In our tests on 150 semiconductors to which it gave 1 to 4 eV, HSE06 missed the measured gap by 0.3 eV on average, and was up to about 1 eV too narrow in ionic ones."}, "notes": ["HSE06's band edges were sought on its k-mesh, at points where the ground state's bands lie at or near their edges, and where its own levels pointed to a narrower gap. So a place that symmetry doesn't fix is usually taken from those bands, and is only rough.", "The change that spin–orbit coupling makes to the gap is from HSE06 made self-consistent with it.", "In our tests on 16 gaps under 4 eV, HSE06 with the coupling was 0.2 eV narrower than measured on average, and it can be 1 eV narrower in an ionic crystal.", "Coordinates of k are in the reciprocal axes of the conventional cell."], "structure": {"cell": {"a": 13.898, "b": 7.081, "c": 10.342, "beta": 127.25}, "sites": [["Cs", "4i", 0.2282, 0, 0.8546], ["K", "4i", 0.4258, 0, 0.6261], ["Ge", "4i", 0.1203, 0, 0.1821], ["Te", "4i", 0.1104, 0, 0.4174], ["S", "4g", 0, 0.2365, 0], ["S", "4i", 0.2986, 0, 0.2412]], "relaxed_in": "r²SCAN+rVV10", "starting_structure": "a calculated one from the Open Quantum Materials Database"}, "values": {"band_gap_eV": 2.39, "gap_type": "indirect", "valence_top_at": "zone-boundary point k = (1, 0, 0)", "conduction_bottom_at": "zone-boundary point k = (1, 0, −0.5)", "least_direct_gap_eV": 2.64, "least_direct_gap_at": "near k = (1, 0, −0.33)", "band_gap_with_spin_orbit_eV": 2.32, "least_direct_gap_with_spin_orbit_eV": 2.46}, "ground_state": {"method": "r²SCAN+rVV10", "program": "dft", "energy_above_hull_meV_per_atom": 13, "band_gap_eV": 1.78, "band_gap_with_spin_orbit_eV": 1.72, "magnetic_order": "none"}, "run_times": {"this_property": ["HSE06 single point with band energies, 2 runs (12 atoms): 20 s (12 k-points, bands at 2 k-points) and 31 s (30 k-points, bands at 7 k-points) on 16 vCPUs (Intel Xeon).", "HSE06+SOC single point with band energies (12 atoms, 12 k-points, bands at 2 k-points): 91 s on 16 vCPUs (Intel Xeon).", "Together these used 38 vCPU-minutes."]}}